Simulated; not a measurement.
{"formula": "Nb5Si4", "space_group": "P6_3/mcm", "property": "plasma frequency and Fermi velocity", "method": {"name": "r²SCAN", "program": "The DFT code and BoltzTraP2 26.3.1", "known_error": "In our tests on 28 metals, its plasma frequencies missed the measured ones by 13% in the median and were mostly too high, most of all in the magnets Fe and FeSn, at 1.7 and 2.6 times the measured."}, "notes": ["BoltzTraP2 interpolated the bands from 2700 irreducible k-points. The sums over the Fermi surface are at 300 K, without spin–orbit coupling. The plasma frequency is Drude's, unscreened. All electrons are taken to have one mean free path λ, which isn't calculated. Correlations that make electrons heavier are left out."], "structure": {"cell": {"a": 7.824, "c": 5.32}, "sites": [["Nb", "4d", "1/3", "2/3", 0], ["Nb", "6g", 0.271, 0, 0.25], ["Si", "2b", 0, 0, 0], ["Si", "6g", 0.6027, 0, 0.25]], "relaxed_in": "r²SCAN", "starting_structure": "a calculated one from the Open Quantum Materials Database"}, "values": {"plasma_frequency_eV": 3.16, "rms_fermi_velocity_1e5_m_per_s": 3.7, "resistivity_times_mean_free_path_1e-16_ohm_m2": 19.3, "lowest_plasma_frequency_eV": 2.95, "highest_plasma_frequency_eV": 3.54, "resistivity_times_mean_free_path_along_best_axis_1e-16_ohm_m2": 16.1, "resistivity_times_mean_free_path_along_worst_axis_1e-16_ohm_m2": 21.4}, "ground_state": {"method": "r²SCAN", "program": "dft", "energy_above_hull_meV_per_atom": 70, "magnetic_order": "none"}, "notes_on_the_results": {"notes": ["The plasma frequency is 2.95 eV in the ab plane and 3.54 along c, with a root mean square of 3.16. On their own k-mesh, these sums have 0.44 states per eV and atom at the Fermi level.", "The resistivity times λ is 21.4 × 10⁻¹⁶ Ω m² in the ab plane and 16.1 along c, with a harmonic mean of 19.3."]}, "run_times": {"this_property": ["r²SCAN single point with band energies, 14 runs (18 atoms, 200 k-points): from 11 s (bands at 35 k-points) to 42 s (bands at 900 k-points) on 16 vCPUs (AMD EPYC), summing to 5.6 min.", "BoltzTraP2, band interpolation and Boltzmann transport, 6 runs (18 atoms): from 3 s (10 bands, 35 irreducible k-points) to 64 s (12 bands, 2,700 irreducible k-points) on 4 vCPUs (Intel Xeon), summing to 91 s.", "Together these used 96 vCPU-minutes."]}}